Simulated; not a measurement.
{"formula": "LaCoC2", "space_group": "Cc", "property": "Seebeck coefficient against doping and temperature", "of": {"carriers": "electrons"}, "method": {"name": "Boltzmann equation at a constant relaxation time, on HSE06's bands with spin–orbit coupling, as our own script fitted them to its levels and r²SCAN's", "program": "The DFT code and BoltzTraP2 26.3.1", "known_error": "In our tests on five undoped semimetals at 300 K, it had the wrong sign in two, and missed the measured coefficients by 8 to 79 μV/K, while it gave another, Fe₂VAl, a false gap of about 1 eV. In later tests with the DFT code on ScAs and WSi₂, whose bands overlap by over 1 eV, it had the right signs, and missed their small coefficients by up to 7 μV/K. In our tests on 16 doped crystals with gaps under 1 eV in r²SCAN, it missed 66 measured coefficients by 20 μV/K in the median, and nine in ten by under 70."}, "notes": ["BoltzTraP2 interpolated the bands from 631 k-points that symmetry leaves distinct, and misses further points near the edges by about 1 meV.", "The undoped values hang on the gap, and the coefficient above all on the assumption that electrons and holes have the same relaxation time.", "Each mass is that of one parabolic band with as many electrons and the same conductivity or Seebeck coefficient. Those are of the electrons alone, and count the undoped crystal's own among them.", "The values without an axis are for grains of all orientations side by side. In so low a symmetry the axes are the conductivity's principal ones, which are found anew at each doping and temperature.", "While one sign of carrier conducts, the coefficient depends on how the relaxation time changes with energy, and not on its length. The second set of values has scattering in proportion to the density of states, which in doped crystals missed measurements by more, nearly always falling short, and sometimes had the wrong sign.", "Doping only moves the Fermi level in the static crystal's bands, which is crude at 10²¹ per cm³. Phonon drag and polarons are left out, and whether the crystal can be so doped or so heated isn't calculated."], "caution": "Some of these results are doubtful; see the notes after them.", "structure": {"cell": {"a": 5.464, "b": 5.465, "c": 7.403, "beta": 102.31}, "sites": [["La", "4a", 0, 0.075, 0], ["Co", "4a", 0.0582, 0.4271, 0.6934], ["C", "4a", 0.332, 0.1773, 0.7717], ["C", "4a", 0.4836, 0.0765, 0.9238]], "relaxed_in": "r²SCAN", "starting_structure": "a calculated one from the Materials Project"}, "values": {"net_doping_per_cm3": [1e+18, 1e+19, 1e+20, 1e+21], "seebeck_coefficient_microvolt_per_K": {"300 K": [-497, -342, -157, -49], "600 K": [-72, -187, -235, -100], "900 K": [-46, -68, -197, -138]}, "seebeck_coefficient_with_scattering_by_density_of_states_microvolt_per_K": {"300 K": [-475, -295, -114, 0], "600 K": [-184, -237, -180, -27], "900 K": [-99, -112, -167, -64]}, "seebeck_coefficient_by_axis_microvolt_per_K": {"best conducting": {"300 K": [-500, -337, -151, -42], "600 K": [-100, -206, -227, -90], "900 K": [-60, -82, -198, -129]}, "second": {"300 K": [-520, -330, -144, -61], "600 K": [91, -60, -264, -124], "900 K": [49, 24, -169, -165]}, "third": {"300 K": [-460, -377, -188, -48], "600 K": [-355, -341, -223, -85], "900 K": [-271, -270, -246, -112]}}, "conductivity_over_relaxation_time_1e18_per_ohm_m_s": {"300 K": [0.042, 0.4, 3.9, 30], "600 K": [0.66, 0.77, 3.5, 28], "900 K": [2.8, 2.9, 4.2, 25]}, "conductivity_over_relaxation_time_by_axis_1e18_per_ohm_m_s": {"best conducting": {"300 K": [0.076, 0.71, 6.8, 46], "600 K": [1.1, 1.3, 5.9, 42], "900 K": [4.4, 4.4, 6.6, 38]}, "second": {"300 K": [0.029, 0.28, 2.6, 27], "600 K": [0.66, 0.66, 2.5, 26], "900 K": [3.1, 3.1, 3.8, 25]}, "third": {"300 K": [0.022, 0.2, 2.2, 16], "600 K": [0.27, 0.39, 2.1, 14], "900 K": [1.0, 1.1, 2.1, 12]}}, "undoped_seebeck_coefficient_microvolt_per_K": {"300 K": -103, "600 K": -56, "900 K": -43}, "undoped_seebeck_coefficient_with_scattering_by_density_of_states_microvolt_per_K": {"300 K": -382, "600 K": -174, "900 K": -97}, "undoped_seebeck_coefficient_by_axis_microvolt_per_K": {"best conducting": {"300 K": -167, "600 K": -85, "900 K": -58}, "second": {"300 K": 269, "600 K": 108, "900 K": 52}, "third": {"300 K": -598, "600 K": -356, "900 K": -271}}, "undoped_conductivity_over_relaxation_time_1e18_per_ohm_m_s": {"300 K": 0.014, "600 K": 0.66, "900 K": 2.8}, "undoped_conductivity_over_relaxation_time_by_axis_1e18_per_ohm_m_s": {"best conducting": {"300 K": 0.023, "600 K": 1.1, "900 K": 4.3}, "second": {"300 K": 0.012, "600 K": 0.66, "900 K": 3.1}, "third": {"300 K": 0.0062, "600 K": 0.26, "900 K": 1.0}}, "undoped_carriers_of_each_sign_per_cm3": {"300 K": 2.1e+17, "600 K": 1.1e+19, "900 K": 5.4e+19}, "fermi_level_above_the_conduction_band_bottom_eV": {"300 K": [-0.1, -0.04, 0.04, 0.22], "600 K": [-0.13, -0.11, 0.0, 0.2], "900 K": [-0.12, -0.12, -0.05, 0.16]}, "conductivity_mass_in_electron_masses": {"300 K": [0.71, 0.71, 0.73, 0.95], "600 K": [0.8, 0.8, 0.82, 1.0], "900 K": [0.93, 0.93, 0.94, 1.1]}, "seebeck_mass_in_electron_masses": {"300 K": [1.4, 1.4, 1.4, 1.6], "600 K": [1.5, 1.5, 1.5, 1.8], "900 K": [1.6, 1.6, 1.6, 1.8]}, "highest_power_factor_over_relaxation_time_1e10_W_per_m_K2_s": {"300 K": 9.5, "600 K": 27, "900 K": 48}, "doping_at_that_power_factor_per_cm3": {"300 K": 1e+20, "600 K": 1e+21, "900 K": 1e+21}, "seebeck_coefficient_at_that_power_factor_microvolt_per_K": {"300 K": -143, "600 K": -100, "900 K": -138}, "gap_of_these_bands_eV": 0.31}, "ground_state": {"method": "r²SCAN", "program": "dft", "energy_above_hull_meV_per_atom": 0, "magnetic_order": "none"}, "notes_on_the_results": {"notes": ["The bands are r²SCAN's, corrected by a fit to HSE06's own levels at 83 k-points. Near the edges the fit misses a point that is left out of it by about 7 meV, on average.", "The bands have a gap of 0.31 eV, against a gap of 0.01 eV in r²SCAN with spin–orbit coupling. HSE06 places f bands only roughly, so these results would be unreliable if the narrow f bands of La lay near a band edge, which this calculation doesn't tell.", "Within 0.3 eV of their bottom, the conduction bands have minima at a point near k = (0.9, 0.02, −0.23) (2 valleys) and at the zone-boundary point k = (0.5, 0.5, 0) (2 valleys, with one spin, 0.27 eV higher). Here k is in the reciprocal axes of the conventional cell. Valleys with a barrier of under 15 meV between them count as one. Where the coupling parts the spins, a valley that is named for a point may lie beside it.", "If the real crystal has a gap, even HSE06 may leave it too narrow or closed, since the structure was relaxed without one, which can move the bonds that set it.", "The undoped crystal's own electrons and holes change the coefficient by 10 μV/K or more up to 10¹⁸ per cm³ at 300 K, up to 10¹⁹ at 600 K and up to 10²⁰ at 900 K, and the second set's often at heavier doping and lower temperature too. Those values hang on the gap, and on giving electrons and holes the same relaxation time.", "The highest power factor is sought among the dopings of 10¹⁷ to 10²¹ per cm³ that give the coefficient the carriers' own sign, and leave the Fermi level within 0.5 eV of the gap. At 600 and 900 K it is still rising at one of those limits.", "The remaining notes are on the crystal's structure and ground state.", "The ground state's bands, in r²SCAN, touch or overlap only slightly, and that functional can close a real gap."]}, "run_times": {"this_property": ["r²SCAN+SOC single point with band energies, 7 runs (8 atoms, 484 k-points): from 27 s (bands at 19 k-points) to 56 s (bands at 129 k-points) on 16 vCPUs (AMD EPYC), summing to 4.8 min.", "Gaussian-process model of a hybrid's correction to the bands, 4 runs: 2 to 5 s each on 4 vCPUs (AMD EPYC), summing to 14 s.", "HSE06+SOC single point with band energies, 3 runs (8 atoms, 48 k-points, light settings): from 1.7 min to 2.9 min (both of those: bands at 20 k-points) on 16 vCPUs (AMD EPYC), summing to 6.7 min.", "BoltzTraP2, band interpolation and Boltzmann transport (8 atoms, 12 bands, 631 irreducible k-points): 13 s on 4 vCPUs (AMD EPYC).", "BoltzTraP2, band interpolation and search for valleys (8 atoms, 12 bands, 631 irreducible k-points): 9 s on 4 vCPUs (AMD EPYC).", "Together these used 3.1 vCPU-hours."]}}